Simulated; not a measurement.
{"formula": "YAuAs2", "space_group": "Cmce", "property": "relaxed structure and formation energy", "method": {"name": "r²SCAN", "program": "dft", "known_error": "On compounds other than oxides and halides in our tests, it missed measured formation enthalpies by 0.06 eV per atom and volumes by 1.6% on average. Its competing phases and elements may have used any of our builds. Put on one zero, their energies agreed within 0.13 meV per atom in nine of ten, but about one magnetic run in fifty ended in another state."}, "notes": ["A learned potential took the relaxation's first steps, and DFT finished it. No distortion of lower symmetry was looked for, except any that an order of spins or orbitals brings, so the crystal may be unstable against one.", "The values with spin–orbit coupling rest on a further run, with no atom moved. All the others leave it out.", "The hull is built from a list of measured and predicted phases of these elements, in the same method. Most of those were relaxed by a learned potential and then loosely by DFT, which in a few left the potential's cell as it was.", "In our tests the cohesive energies of 22 transition metals missed by 0.4 eV per atom on average, and a compound carries its elements' errors in proportion.", "The states at the Fermi level are averaged over about 0.1 eV.", "A label such as As1 counts that element's sites, in the structure's order.", "The formation energy is relative to hcp Y (ferromagnetic in r²SCAN, unlike the real metal; the moments lower that metal by about 40 meV per Y atom), fcc Au and black As (not its usual form)."], "structure": {"cell": {"a": 5.647, "b": 5.657, "c": 20.595}, "sites": [["Y", "8f", 0, 0.2381, 0.1155], ["Au", "8e", 0.25, 0.4576, 0.25], ["As", "8d", 0.2754, 0, 0], ["As", "8f", 0, 0.24, 0.3454]], "relaxed_in": "r²SCAN", "before_relaxation": {"source": "a guess, made by putting other elements into another crystal's structure, and relaxing or resizing it with learned potentials", "space_group": "Cmce", "cell": {"a": 5.66, "b": 5.698, "c": 20.367}, "sites": [["Y", "8f", 0, 0.2281, 0.1142], ["Au", "8e", 0.25, 0.4769, 0.25], ["As", "8d", 0.2742, 0, 0], ["As", "8f", 0, 0.2306, 0.3441]]}}, "values": {"formation_energy_eV_per_atom": -0.827, "energy_above_hull_meV_per_atom": 101, "cohesive_energy_eV_per_atom": 4.15, "band_gap_eV": 0.0, "states_at_fermi_level_per_eV_per_atom": 0.15, "unenhanced_sommerfeld_coefficient_mJ_per_K2_per_mol_of_atoms": 0.35, "density_g_per_cm3": 8.8, "volume_Å3_per_atom": 20.56, "magnetic_order": "none", "formation_energy_with_spin_orbit_eV_per_atom": -0.828, "band_gap_with_spin_orbit_eV": 0.0, "states_at_fermi_level_with_spin_orbit_per_eV_per_atom": 0.15, "dimensions_of_bonding": 3, "is_polar": false, "nearest_neighbours_Å": {"As–As": 2.54, "Au–As": 2.71, "Y–As": 2.93}, "neighbours": {"Y": "8 As at 2.93 to 3.15 Å and 4 Au (2 at 3.35 and 2 at 3.49 Å)", "Au": "4 As (2 at 2.71 and 2 at 2.90 Å), 4 Au (2 at 2.82 and 2 at 2.83 Å) and 4 Y (2 at 3.35 and 2 at 3.49 Å)", "As1": "3 As (1 at 2.54 and 2 at 2.84 Å) and 4 Y (2 at 3.08 and 2 at 3.15 Å)", "As2": "4 Au (2 at 2.71 and 2 at 2.90 Å) and 4 Y (1 at 2.93, 2 at 2.94 and 1 at 2.95 Å)"}, "shortest_distances_of_other_pairs_Å": {"Y–Y": 4.0}, "lowest_mixture_of_other_formulas": [{"formula": "YAs", "space_group": "Fm-3m", "share_of_atoms": 0.5, "formation_energy_eV_per_atom": -1.816, "structure_is_from": "the Materials Project"}, {"formula": "Au2As3", "space_group": "C2/m", "share_of_atoms": 0.417, "formation_energy_eV_per_atom": -0.048, "structure_is_by_analogy": true}, {"formula": "Au", "share_of_atoms": 0.083}], "energy_above_that_mixture_meV_per_atom": 101}, "notes_on_the_results": {"notes": ["Through its 8 As, Y shares faces with 4 Y, edges with 4 Y and 4 Au, and corners with 4 Y and 8 Au. Through its 4 As, Au shares edges with 4 Y and 4 Au, and corners with 8 Y and 4 Au (Au–As–Au 91°).", "Another structure of this formula, one built by analogy with a form of SmAuAs₂, in space group Pnma, lies 4 meV per atom below the crystal, which counts as a tie, and has nearly the same volume.", "No lower state came from starting with parallel spins.", "Its electrons could fill whole bands, but these overlap the next by at least 0.78 eV."]}, "run_times": {"relaxation_and_ground_state": ["The learned potential PET-MAD, first guess at the structure, which DFT may not use (16 atoms): 10 s on 4 vCPUs (AMD EPYC).", "r²SCAN single point, 2 runs (16 atoms): 16 s (100 k-points, light settings) and 24 s (32 k-points, spin-polarised) on 4 vCPUs (Intel Xeon).", "r²SCAN single point, 3 runs (16 atoms): from 13 s (100 k-points, spin-polarised, light settings) to 21 s (324 k-points) on 16 vCPUs (Intel Xeon), summing to 51 s.", "r²SCAN relaxation, 2 runs (16 atoms): 45 s (324 k-points, 4 steps) and 49 s (128 k-points, 7 steps) on 16 vCPUs (Intel Xeon).", "r²SCAN single point with band energies, 4 runs (16 atoms, 128 k-points): from 24 s (bands at 34 k-points) to 54 s (bands at 439 k-points) on 16 vCPUs (Intel Xeon), summing to 2.2 min.", "r²SCAN single point with density of states (16 atoms, 50 k-points, 400-point k-mesh for the density of states): 15 s on 16 vCPUs (Intel Xeon).", "r²SCAN+SOC single point with density of states (16 atoms, 50 k-points, 400-point k-mesh for the density of states): 90 s on 16 vCPUs (Intel Xeon).", "Together these used 1.8 vCPU-hours."]}}